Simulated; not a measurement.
{"formula": "Rh5IrIn6", "space_group": "P2/m", "property": "orbital make-up of the electronic states", "method": {"name": "r²SCAN, with Löwdin's projections of the states", "program": "our DFT code", "known_error": "In our tests on 61 crystals, our DFT code and VASP agreed within 0.05 eV on a centre and 1 point on a share nine times in ten, but another choice of orbitals often changes a share by 10 to 60% of itself, and typically moves a centre by 0.1 eV, or by 0.3 for an early metal's d and 0.7 for a metal's p."}, "notes": ["Our DFT code projects the states on free atoms' orbitals, made orthogonal by Löwdin's method, and our own script averages over energy, so counts and shares are approximate.", "A shell's centre is the mean energy of the middle 80% of its filled states, over all its element's atoms, and its marks are the means around their 10% and 90% points. Its count includes its share of the bonds, so a formally empty shell has one too.", "Energies are from the Fermi level, and states are counted down to −12 eV, or −17 for In 5s and In 5p. A shell may have gaps between its marks, so its centre is a mean and needn't be a level. Weight in a distant band can pull a mark far out, and the centre too.", "Densities of states are of both spins, and are converged to about 5%, except beside narrow peaks and in dips. Those at the Fermi level are averaged over about 0.1 eV, so beside a steep edge they take in its tail.", "The rest of the states lies in shells that aren't named, such as most elements' outer s, or in no orbital, as between the atoms. Most metals' empty p shells aren't projected on, so their neighbours' counts and shares take in part of that weight.", "These states are calculated without spin–orbit coupling, which would split In 5p and Ir 5d."], "structure": {"cell": {"a": 4.59, "b": 6.278, "c": 7.115, "beta": 105.05}, "sites": [["Rh", "1a", 0, 0, 0], ["Rh", "2m", 0.3327, 0, 0.6663], ["Rh", "2n", 0.3317, 0.5, 0.6666], ["Ir", "1b", 0, 0.5, 0], ["In", "2j", 0.5, 0.2488, 0], ["In", "4o", 0.1681, 0.2496, 0.3344]], "relaxed_in": "r²SCAN", "starting_structure": "a calculated one from the Alexandria database"}, "values": {"filled_shells": {"Rh 4d": {"electrons_per_atom": 8.5, "centre_eV": -2.46, "lower_mark_eV": -4.5, "upper_mark_eV": -1.2}, "Ir 5d": {"electrons_per_atom": 8.2, "centre_eV": -2.71, "lower_mark_eV": -4.9, "upper_mark_eV": -1.2}, "In 5s": {"electrons_per_atom": 0.9, "centre_eV": -7.03, "lower_mark_eV": -9.4, "upper_mark_eV": -4.4}, "In 5p": {"electrons_per_atom": 2.0, "centre_eV": -4.29, "lower_mark_eV": -8.0, "upper_mark_eV": -1.5}}, "states_at_the_fermi_level_per_eV_per_atom": 0.32, "mean_states_per_eV_per_atom_in_ranges_from_the_fermi_level": {"−1.5 to 0 eV": 0.6, "−0.3 to 0 eV": 0.37, "0 to 0.3 eV": 0.33, "0 to 1.5 eV": 0.42}, "shares_at_the_fermi_level_percent": {"Rh 4d": 57, "In 5p": 23, "Ir 5d": 10, "In 5s": 3, "the rest": 7}, "states_at_the_fermi_level_per_eV_per_atom_of_its_element": {"Rh 4d": 0.44, "Ir 5d": 0.38, "In 5s": 0.02, "In 5p": 0.15}}, "ground_state": {"method": "r²SCAN", "program": "our DFT code", "energy_above_hull_meV_per_atom": 11, "magnetic_order": "none"}, "notes_on_the_results": {"notes": ["Within 1.5 eV of the Fermi level the density of states, per eV and atom and averaged over about 0.1 eV, is highest (2.13) at the lower end of that range. Within 1.5 eV of the Fermi level it is lowest (0.28) at −0.50 eV."]}, "run_times": {"this_property": ["Our DFT code, r²SCAN single point with density of states (12 atoms, 240 k-points, 1,650-point k-mesh for the density of states): 57 s on 16 vCPUs (AMD EPYC)."]}}